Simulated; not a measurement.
{"formula": "KBa4Cl10", "space_group": "C2/m", "property": "refractive index and optical absorption", "method": {"name": "r²SCAN+rVV10 by independent particles, moved to HSE06's gap, without excitons, local fields, phonons or spin–orbit coupling", "program": "dft", "known_error": "We have no test on magnets, and in our tests on 54 other crystals with direct gaps over 1.2 eV, it missed the refractive index measured below the gap by 3% on average."}, "notes": ["In a magnet one shift for all transitions is crude, and those within an ion's own shell, which colour many such crystals, are missing.", "The onsets share the error of HSE06's gap. We have no test on such magnets, and in our tests on 44 magnetic insulators of 3d metals HSE06 missed the measured gap by 0.7 eV on average.", "Coordinates of k are in the reciprocal axes of the conventional cell.", "The remaining notes are on the crystal's structure and ground state.", "Where the moments lie on non-metals, the gap in r²SCAN+rVV10 can be far narrower than a hybrid functional's.", "r²SCAN+rVV10 can choose the wrong magnetic order, or give one to a crystal that really has none."], "caution": "The crystal's structure or ground state is in some doubt; see the notes after the results.", "values": {"refractive_index_at_long_wavelengths": 1.81, "electronic_permittivity": 3.33, "refractive_index_at_589_nm": 2.92, "refractive_index_at_589_nm_by_polarisation": {"along b": 1.71, "at 42° from c": 1.71, "at 38° from a": 5.35}, "birefringence_at_long_wavelengths": 0.403, "birefringence_at_589_nm": 3.638, "abbe_number": null, "onset_of_direct_absorption_at_1_per_μm_eV": 2.09, "onset_above_band_gap_eV": 0.24, "onset_of_direct_absorption_at_10_per_μm_eV": 2.12, "direct_absorption_at_589_nm_per_μm": 4.7, "efficiency_of_an_ideal_solar_cell_0.5_μm_thick_by_direct_absorption_percent": 17.4}, "structure": {"cell": {"a": 8.786, "b": 5.286, "c": 20.655, "beta": 93.88}, "sites": [["K", "2a", 0, 0, 0], ["Ba", "4i", 0.1806, 0, 0.6017], ["Ba", "4i", 0.458, 0, 0.1952], ["Cl", "4i", 0.1132, 0, 0.1451], ["Cl", "4i", 0.1633, 0, 0.4488], ["Cl", "4i", 0.1978, 0, 0.7543], ["Cl", "4i", 0.3795, 0, 0.0406], ["Cl", "4i", 0.4754, 0, 0.3477]], "relaxed_in": "r²SCAN+rVV10", "starting_structure": "a calculated one from the Alexandria database"}, "ground_state": {"method": "r²SCAN+rVV10", "program": "dft", "energy_above_hull_meV_per_atom": 67, "magnetic_order": "ferromagnetic", "kind_of_order_is_decided_in_this_method": false}, "notes_on_the_results": {"notes": ["Every transition is moved up by 0.74 eV, which makes the least direct gap 2.09 eV, as in HSE06. The band gap in HSE06 is 1.85 eV, and without a phonon or the flip of a spin nothing is absorbed between the two.", "The transition across r²SCAN+rVV10's least direct gap, at the zone-boundary point k = (0.5, 0.5, −0.5), is weak: its Kane energy 2|p|²/m is 0.08 eV, as a mean over polarisations. No transition at that point up to 3.0 eV higher has a mean Kane energy of 1 eV. But absorption is strong just above that gap, so the transition across the least direct gap doesn't describe the edge.", "Some polarisation reaches 1 per μm at 2.09 eV, but from 4.40 to 6.93 eV none does, and only at 7.05 eV do they all. The first polarisation lies at 38° from a and the last at 34° from c, 82° apart. In between, the strongest absorption falls back to 0.00 per μm, at 4.54 eV.", "Up to 9 eV, the mean ε₂, smoothed by 0.1 eV, has peaks of 5.4 at 2.2 eV, 0.32 at 4.0 eV and 5.5 at 8.9 eV.", "Light of 589 nm lies above the direct gap, so the index there is the real part of a complex one, which we haven't tested and which can change fast with the wavelength. The mean index doesn't rise from 656 nm to 486, where it is 2.12 and 1.35, so it has no Abbe number.", "The mean indices, the absorption, its onsets and the efficiency are from n and k averaged over the three principal polarisations, whose permittivities are the eigenvalues of the complex tensor. The electronic permittivity is the mean of those eigenvalues in the static limit, and so needn't be the mean index squared. At 589 nm the three polarisations have indices of 1.71, 1.71 and 5.35, and coefficients 4πk/λ of 0.03, 0.05 and 14 per μm. The onsets that are given for single polarisations are for linear ones, which needn't be these. Where the polarisations differ much, a real film or powder can be far from their mean, depending on its grains' size and orientation.", "Sunlight (AM1.5G) offers 18.3 mA/cm² above the band gap of 1.85 eV, of which a film 500 nm thick on a mirror, with no reflection at its front, absorbs 12.3 by direct transitions. With only the radiative loss of a perfect absorber with that gap, a film's efficiency would be 17.4%.", "The remaining notes are on the crystal's structure and ground state.", "The crystal's relaxation began in space group R-3m with 15 atoms in the primitive cell, and didn't keep that symmetry.", "The magnetic order is undecided, since the lowest states are too close to rank with confidence."]}, "run_times": {"this_property": ["HSE06 single point with band energies (15 atoms, 16 k-points, bands at 5 k-points, spin-polarised): 76 s on 16 vCPUs (Intel Xeon).", "r²SCAN+rVV10 single point with independent-particle optics (15 atoms, 96 k-points, 48-point k-mesh for the optics, 163 bands, k·p interpolation between the k-points, spin-polarised): 75 s on 16 vCPUs (Intel Xeon).", "r²SCAN+rVV10 single point with independent-particle optics (15 atoms, 96 k-points, 1 k-point for the optics, 45 empty bands, spin-polarised): 49 s on 16 vCPUs (Intel Xeon).", "Together these used 53 vCPU-minutes."]}}